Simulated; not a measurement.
{"formula": "ZnCo2SbO6", "space_group": "P1", "property": "lattice thermal conductivity", "of": {"temperature_K": 300}, "method": {"name": "the phonons' Boltzmann equation with three-phonon, four-phonon and isotope scattering but none by spins, and wave-like tunnelling between branches, on forces from r²SCAN+U", "program": "The DFT code, phono3py 4.13 and FourPhonon 1.3, with our own scripts for the force constants", "known_error": "In our test of r²SCAN near 300 K on 44 crystals that are bonded in three dimensions, it lay typically 13% above single crystals' measured values and 50% above polycrystals', and one in ten was off by a factor of 2. None of those was a metal or a magnet, or held hydrogen."}, "notes": ["The crystal is taken as perfectly ordered, and any mixing of its elements on one kind of site, as in a solid solution, would usually lower the conductivity, and greatly if their masses differ widely.", "The conductivity is a mean over directions, for the perfect lattice as it is at 0 K, whether or not that survives to this temperature.", "The force constants were fitted to the forces in 142 randomly displaced supercells, with Born charges found by perturbation theory with PBEsol+U, on the crystal as relaxed in that, with a U of 3.32 eV on Co.", "The forces are those of the antiferromagnetic state that was calculated, at 0 K. Heat that the spins carry is left out, and so is their scattering of phonons. That scattering would lower the lattice's part, above all where the spins are disordered. In our test at 300 K, MnF₂, MnO and MnTe, and NiO and Fe₂O₃ with a U, came out at 0.7 to 1.4 times their measured conductivities, but Cr₂O₃ at 3.4 times.", "The strongest bonds set the cubic forces' share, which says little of a loosely held atom.", "The carriers' medians are weighted by the heat that each mode carries, and that of the free path needn't be the product of the other two. These medians follow whichever modes still carry the heat, so more scattering can raise them.", "Branches are counted from the lowest at each wavevector.", "The phonons' mesh has 891 wavevectors, and a listed mode's share of the heat is that of all its equivalent wavevectors together. The modes nearest Γ also stand for the longer waves that the mesh misses, so their shares, and those of the lowest frequencies, depend on the mesh.", "Tunnelling between branches is in the conductivity, and is left out of the shares of the heat and of the medians.", "An element's sites are numbered in the order in which the structure lists them.", "The heat capacity and the diffusivity too are the vibrations' alone.", "Wavevectors q are in the reciprocal axes of the conventional cell.", "The values leave out spin–orbit coupling.", "The remaining notes are on the crystal's structure and ground state.", "In our tests on oxides, the gap in r²SCAN with a U missed measured ones by 0.5 eV on average, and was about as often too wide as too narrow.", "r²SCAN+U can choose the wrong magnetic order, or give one to a crystal that really has none.", "With a U, an order of the d orbitals can distort a crystal far more than it really does."], "caution": "Some of these results are doubtful; see the notes after them.", "structure": {"cell": {"a": 5.08, "b": 5.136, "c": 5.46, "alpha": 62.25, "beta": 89.51, "gamma": 61.36}, "sites": [["Zn", "1a", 0, 0, 0], ["Co", "1a", 0.2677, 0.4615, 0.8158], ["Co", "1a", 0.7824, 0.4331, 0.3636], ["Sb", "1a", 0.4748, 0.0449, 0.439], ["O", "1a", 0.0738, 0.5222, 0.1682], ["O", "1a", 0.2024, 0.9317, 0.6584], ["O", "1a", 0.3899, 0.941, 0.1521], ["O", "1a", 0.5814, 0.2403, 0.6328], ["O", "1a", 0.6865, 0.2511, 0.1632], ["O", "1a", 0.8598, 0.5715, 0.6217]], "relaxed_in": "r²SCAN+U (U = 2.3 eV on Co)", "starting_structure": "a calculated one from the Alexandria database"}, "values": {"conductivity_W_per_m_K": 6.2, "conductivity_by_axis_W_per_m_K": {"a": 6.5, "b": 6.8, "c": 5.8}, "principal_conductivities_W_per_m_K": [5.4, 6.5, 6.8], "isotopically_pure_conductivity_W_per_m_K": 6.3, "conductivity_in_100_nm_grains_W_per_m_K": 4.2, "conductivity_by_axis_within_one_100_nm_grain_W_per_m_K": {"a": 4.4, "b": 4.6, "c": 3.8}, "frequency_below_which_heat_is_carried_in_100_nm_grains_cm-1": {"50%": 81, "90%": 200}, "percent_of_heat_by_the_lowest_three_branches_in_100_nm_grains": 80, "lattice_thermal_diffusivity_mm2_per_s": 2.1, "isochoric_heat_capacity_MJ_per_m3_K": 3.01, "heat_carriers": {"median_free_path_nm": 37, "median_speed_km_per_s": 3.3, "median_lifetime_ps": 10, "percent_of_heat_capacity_that_carries_half_the_heat": 0.7}, "frequency_below_which_heat_is_carried_cm-1": {"50%": 65, "90%": 156}, "percent_of_heat_by_frequency_cm-1": {"0 to 50": 32, "50 to 75": 26, "75 to 100": 21, "100 to 125": 7, "125 to 150": 3, "150 to 175": 2, "175 to 200": 1, "200 to 225": 2, "225 to 250": 1, "over 250": 4}, "percent_of_heat_by_branch": {"1": 23, "2": 38, "3": 26, "4": 2, "5": 1, "6": 1, "7 to 30": 8}, "modes_that_carry_the_most_heat": [{"branch": 3, "at": "q = (0, 0, 1/9)", "equivalent_wavevectors": 2, "frequency_cm-1": 48, "speed_km_per_s": 5.9, "lifetime_ps": 35, "percent_of_heat": 3.3}, {"branch": 3, "at": "q = (1/11, 0, 0)", "equivalent_wavevectors": 2, "frequency_cm-1": 47, "speed_km_per_s": 6.6, "lifetime_ps": 27, "percent_of_heat": 2.8}, {"branch": 3, "at": "q = (1/11, 1/9, 0)", "equivalent_wavevectors": 2, "frequency_cm-1": 57, "speed_km_per_s": 6.7, "lifetime_ps": 22, "percent_of_heat": 2.8}, {"branch": 3, "at": "q = (0, 1/9, 1/9)", "equivalent_wavevectors": 2, "frequency_cm-1": 59, "speed_km_per_s": 6.6, "lifetime_ps": 18, "percent_of_heat": 2.2}, {"branch": 1, "at": "q = (1/11, 0, −1/9)", "equivalent_wavevectors": 2, "frequency_cm-1": 27, "speed_km_per_s": 3.6, "lifetime_ps": 63, "percent_of_heat": 2.0}, {"branch": 2, "at": "q = (1/11, 0, −1/9)", "equivalent_wavevectors": 2, "frequency_cm-1": 34, "speed_km_per_s": 3.5, "lifetime_ps": 50, "percent_of_heat": 1.5}, {"branch": 1, "at": "q = (0, 1/9, 0)", "equivalent_wavevectors": 2, "frequency_cm-1": 31, "speed_km_per_s": 3.5, "lifetime_ps": 47, "percent_of_heat": 1.4}, {"branch": 3, "at": "q = (0, 1/9, 0)", "equivalent_wavevectors": 2, "frequency_cm-1": 57, "speed_km_per_s": 6.0, "lifetime_ps": 16, "percent_of_heat": 1.4}], "heat_capacity_weighted_anharmonic_linewidth_percent_of_frequency": 2.0, "cubic_forces_at_classical_thermal_displacements_percent_of_harmonic": 15, "four_phonon_percent_of_heat_carrying_phonons_scattering": 7, "tunnelling_percent_of_conductivity": 5}, "ground_state": {"method": "r²SCAN+U", "program": "dft", "energy_above_hull_meV_per_atom": 97, "magnetic_order": "antiferromagnetic"}, "notes_on_the_results": {"notes": ["Those differ slightly, which adds to the error of any difference between the runs, and can by itself fail a check.", "The direction of the lowest principal value lies 12° from the normal to a and b.", "The conductivity would be 8% higher without four-phonon scattering, and 1% lower in the relaxation-time approximation.", "Our own correction for the longest sound waves, which phono3py's mesh samples poorly, gives 14% of the conductivity.", "The grains' walls are taken to scatter every phonon. The conductivity in grains includes 0.29 W/(m K) of tunnelling, which was calculated again with the walls' scattering added to the modes' widths. The values by axis within one grain include tunnelling.", "Tunnelling isn't calculated again for the mean values without four-phonon scattering and with one isotope of each element, but is held at 0.29 W/(m K).", "By the fitted force constants, the lowest optical mode at Γ is 127 cm⁻¹, with 70% of its kinetic energy on Zn and 17% on Co (15% on Co1); and the lowest mode of the waves that double the cell, at q = (0, 0, 1/2), is 71 cm⁻¹, moving the atoms mostly along a, with 41% of its kinetic energy on Sb, 27% on Co (20% on Co2) and 24% on O. A mode can be low because its atoms are heavy, so these shares needn't show which atom is held most loosely.", "A separate calculation of its harmonic spectrum, by frozen waves, found no imaginary mode at its own wavevectors.", "The remaining notes are on the crystal's structure and ground state.", "The crystal's relaxation began in space group R3 with 10 atoms in the primitive cell, and didn't keep that symmetry."]}, "run_times": {"this_property": ["Drawing of randomly displaced supercells: 4 s on 4 vCPUs (Intel Xeon).", "r²SCAN+U single point, 141 runs (spin-polarised): from 36 s (60 atoms, 12 k-points) to 13 min (100 atoms, 12 k-points) on 16 vCPUs, summing to 5.6 h.", "r²SCAN+U single point, with its SCF unconverged, 4 runs (spin-polarised): from 9.9 min (80 atoms, 8 k-points) to 16 min (100 atoms, 2×2×2 k-mesh) on 16 vCPUs (AMD EPYC), summing to 52 min.", "r²SCAN+U single point, 4 runs (spin-polarised): from 23 min (80 atoms, 8 k-points) to 44 min (100 atoms, 2×2×2 k-mesh) on 32 vCPUs, summing to 2.1 h.", "r²SCAN+U single point (60 atoms, 12 k-points, spin-polarised): 15 min on 16 vCPUs (AMD EPYC).", "PBEsol+U single point, 3 runs (20 atoms, spin-polarised): from 13 s (24 k-points, light settings) to 81 s (54 k-points) on 4 vCPUs (AMD EPYC), summing to 1.8 min.", "PBEsol+U single point, 2 runs (20 atoms, 192 k-points, spin-polarised): 40 to 44 s each on 16 vCPUs (AMD EPYC).", "PBEsol+U search for the lowest filling of the orbitals, 2 runs (20 atoms, 18 k-points, spin-polarised, light settings): 18 s to 5.6 min each on 4 vCPUs (AMD EPYC).", "PBEsol+U relaxation (20 atoms, 90 k-points, spin-polarised, 8 steps): 64 s on 16 vCPUs (Intel Xeon).", "PBEsol+U single point with band energies, 3 runs (20 atoms, 192 k-points, spin-polarised): from 22 s (bands at 15 k-points) to 76 s (bands at 305 k-points) on 16 vCPUs, summing to 2.4 min.", "PBEsol+U DFPT permittivity and Born charges with their ground state (20 atoms, 108 k-points, 144-point k-mesh for the field's response in a reduced basis, spin-polarised): 5.2 min on 16 vCPUs (AMD EPYC).", "phono3py and FourPhonon, phonon Boltzmann transport with three-phonon scattering and randomly sampled four-phonon processes, after a fit of force constants to given forces (10 atoms, 891 three-phonon q-points): 19 min on 16 vCPUs (AMD EPYC).", "Together these used 181 vCPU-hours."]}}